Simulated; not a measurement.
{"formula": "K2Sc2NpS6", "space_group": "C2/m", "property": "orbital make-up of the electronic states", "method": {"name": "r²SCAN+rVV10, with Löwdin's projections of the states", "program": "our DFT code", "known_error": "In our tests on 61 crystals, our DFT code and VASP agreed within 0.05 eV on a centre and 1 point on a share nine times in ten, but another choice of orbitals often changes a share by 10 to 60% of itself, and typically moves a centre by 0.1 eV, or by 0.3 for an early metal's d and 0.7 for a metal's p."}, "notes": ["Our DFT code projects the states on free atoms' orbitals, made orthogonal by Löwdin's method, and our own script averages over energy, so counts and shares are approximate.", "A shell's centre is the mean energy of the middle 80% of its filled states, over all its element's atoms, and its marks are the means around their 10% and 90% points. Its count includes its share of the bonds, so a formally empty shell has one too.", "Energies are from the valence-band top, and states are counted down to −12 eV, or −17 for K 3p, Sc 3d, Np 6d and S 3p. A shell may have gaps between its marks, so its centre is a mean and needn't be a level. Weight in a distant band can pull a mark far out, and the centre too.", "In reality the 5f states of Np are much changed by spin–orbit coupling and by correlation, which are left out, so their figures are only a rough guide.", "The shares of the highest filled and the lowest empty state are means over any states that are degenerate with them. Those within 0.3 eV can differ, since a flatter band nearby can outweigh that state.", "The rest of the states lies in shells that aren't named, such as most elements' outer s, or in no orbital, as between the atoms. Most metals' empty p shells aren't projected on, so their neighbours' counts and shares take in part of that weight.", "The d shells of Sc and Np are wide enough to take in part of the neighbours' states, so their weight in the filled states can be too high.", "The remaining notes are on the crystal's structure and ground state.", "A partly filled 5f shell has several states in r²SCAN, and a calculation can end in one that is up to 0.1 eV per atom above the lowest, with another gap and another ranking of the magnetic orders.", "The ground state's moments on neptunium are the spins alone, without the orbital moments that spin–orbit coupling brings. The real moments on neptunium, and their order, may be quite different, or they may vanish.", "r²SCAN puts the filled 5f levels of neptunium too high and the empty ones too low, so the real gap may be much wider than r²SCAN's.", "With spin–orbit coupling a gap in r²SCAN+rVV10 is usually too narrow, so it needn't be nearer the real one than the gap without.", "r²SCAN+rVV10 can choose the wrong magnetic order, or give one to a crystal that really has none."], "values": {"filled_shells": {"K 3p": {"electrons_per_atom": 6.0, "centre_eV": -13.27, "lower_mark_eV": -13.4, "upper_mark_eV": -12.9}, "Sc 3d": {"electrons_per_atom": 1.6, "centre_eV": null, "lower_mark_eV": null, "upper_mark_eV": -1.3}, "Np 6d": {"electrons_per_atom": 2.4, "centre_eV": null, "lower_mark_eV": null, "upper_mark_eV": -1.8}, "Np 5f": {"electrons_per_atom": 3.9, "centre_eV": -0.54, "lower_mark_eV": -1.9, "upper_mark_eV": -0.1}, "S 3p": {"electrons_per_atom": 4.8, "centre_eV": -2.05, "lower_mark_eV": -3.3, "upper_mark_eV": -1.0}}, "shares_within_0.3_eV_of_the_valence_band_top_percent": {"Np 5f": 80, "S 3p": 16, "Sc 3d": 2, "the rest": 1}, "shares_within_0.3_eV_of_the_conduction_band_bottom_percent": {"Np 5f": 73, "Sc 3d": 14, "S 3p": 9, "the rest": 3}, "shares_of_the_highest_filled_state_percent": {"Np 5f": 75, "S 3p": 22, "Sc 3d": 2, "the rest": 1}, "shares_of_the_lowest_empty_state_percent": {"Np 5f": 75, "Sc 3d": 16, "S 3p": 5, "the rest": 4}}, "structure": {"cell": {"a": 6.621, "b": 11.535, "c": 7.713, "beta": 106.64}, "sites": [["K", "4g", 0, 0.1661, 0], ["Sc", "4h", 0, 0.3333, 0.5], ["Np", "2c", 0, 0, 0.5], ["S", "4i", 0.2787, 0, 0.3065], ["S", "8j", 0.2346, 0.1716, 0.6928]], "relaxed_in": "r²SCAN+rVV10", "starting_structure": "a calculated one from the Alexandria database"}, "ground_state": {"method": "r²SCAN+rVV10", "program": "our DFT code", "energy_above_hull_meV_per_atom": 3, "magnetic_order": "antiferromagnetic"}, "notes_on_the_results": {"notes": ["Part of Sc 3d lies far down, among the s bands, which pull its lower mark down to −8.6 eV, and can pull its centre too, which comes out at −2.55 eV, so neither is given as a value.", "Part of Np 6d lies far down, among the s bands, which pull its lower mark down to −11.9 eV, and can pull its centre too, which comes out at −4.33 eV, so neither is given as a value.", "The highest energy at which K 3p holds most of the states is −13.11 eV, and the next band begins 0.40 eV above that."]}, "run_times": {"this_property": ["Our DFT code, r²SCAN+rVV10 single point with density of states (22 atoms, 48 k-points, 378-point k-mesh for the density of states, spin-polarised): 9.4 min on 16 vCPUs (Intel Xeon)."]}}